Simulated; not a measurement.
{"formula": "EuZnIO6", "space_group": "P312", "property": "Mössbauer parameters", "of": {"nucleus": "151Eu"}, "method": {"name": "r²SCAN", "program": "dft", "known_error": "In our tests its isomer shifts missed 26 measured ones by 1.3 mm/s on average, of a range of 14."}, "notes": ["The parameters are for atoms at rest. Velocities are for the γ ray of 21.54 keV. The coupling is eQVzz, for the ground level's tabulated quadrupole moment Q of +903 mb (Stone, IAEA, INDC(NDS)-0833, 2021).", "The isomer shift is against EuF₃, from the density at the nucleus by a straight line that is fitted to the measured shifts of 26 sites. It spreads the shifts of Eu(II) about half as widely again as they are measured. For Eu(III) it has held only in oxides and a fluoride. Beside Cl and Br, r²SCAN left that ion partly divalent, and its shift 4 mm/s too low. We haven't compared this nucleus's calculated couplings with measured ones.", "Spin–orbit coupling is left out, which can move the gradients at and beside Eu and I. In our tests it moved some heavy elements' by next to nothing, and Bi's in Bi₂Se₃ by over half.", "The gradients are those of the magnetic state, whose order, uneven filling of the orbitals or slight distortion can give a site a gradient or an asymmetry that the structure's symmetry forbids.", "The remaining notes are on the crystal's structure and ground state.", "r²SCAN puts Eu's filled 4f levels too high, which narrows the gap of a compound of divalent Eu or closes it, and its volume can be 5% too small. It also binds trivalent Eu too weakly, by about 0.6 eV for each Eu atom beyond its usual error, in our test against measurement.", "Beside the open 4f shell of trivalent Ce, Eu or Yb, the gap in r²SCAN usually opens at the 4f levels, and was 4 to 8 times too narrow in our tests on five oxides.", "r²SCAN can choose the wrong magnetic order, or give one to a crystal that really has none."], "caution": "The crystal's structure or ground state is in some doubt; see the notes after the results.", "values": {"sites": {"Eu": {"isomer_shift_mm_per_s": 0.5, "quadrupole_coupling_mm_per_s": null}}}, "structure": {"cell": {"a": 5.205, "c": 4.961}, "sites": [["Eu", "1a", 0, 0, 0], ["Zn", "1d", "1/3", "2/3", 0.5], ["I", "1f", "2/3", "1/3", 0.5], ["O", "6l", 0.377, 0.0291, 0.716]], "relaxed_in": "r²SCAN", "starting_structure": "a guess, made by putting other elements into another crystal's structure, and relaxing or resizing it with learned potentials"}, "ground_state": {"method": "r²SCAN", "program": "dft", "energy_above_hull_meV_per_atom": 0, "magnetic_order": "ferromagnetic"}, "notes_on_the_results": {"notes": ["At Eu the calculation gives a quadrupole coupling eQVzz of −8.67 mm/s, from Vzz = −6.90 at 51° to its shortest bond (to O) and η = 0.37, with Vzz in 10²¹ V/m².", "No quadrupole coupling is given as a value, since the f shell isn't half full, and this calculation can't be relied on for which of its orbitals are filled.", "No hyperfine field is given, since in our tests at Eu and Gd its contact part was 3 to 8 times the whole measured field.", "The remaining notes are on the crystal's structure and ground state.", "Its Eu has a moment of about 6 μB, which marks it as trivalent, or nearly so. The real trivalent ion has no moment in its ground state, since its orbital moment, which is left out here, cancels its spin. r²SCAN also puts its one empty majority-spin 4f level at or just above the Fermi level, which closes any real gap or makes it far too narrow.", "A distortion to a lower symmetry strains the crystal by up to 0.6% and shifts atoms by up to 0.01 Å, which is averaged out in the structure that is given."]}, "run_times": {"this_property": ["r²SCAN single point with electric field gradients (9 atoms, 320 k-points, spin-polarised): 44 s on 16 vCPUs (AMD EPYC)."]}}